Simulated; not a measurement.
{"formula": "SrBi3", "space_group": "Immm", "property": "Bader charges", "method": {"name": "r²SCAN+rVV10, with Bader's analysis of the density", "program": "our DFT code", "known_error": "In our tests on over 100 crystals, our DFT code's and VASP's mean charges of an element differed by 0.01 e in the median, and by about 0.3 e at most, in perchlorates, where our DFT code's match a calculation with all the electrons."}, "notes": ["Sites are numbered by element in the order of the structure's list, and are given only where an element's atoms differ by 0.05 e or more.", "A Bader charge is not an oxidation state: in a salt it's usually smaller, and in an alloy it also counts how the atoms share the space.", "Our own script averages the atoms' charges, and gives any maximum of the density on a bond between two like atoms of a non-metal or metalloid to those atoms.", "Electrons between the atoms, as in an electride, count as an atom's unless the density has a maximum there.", "The values leave out spin–orbit coupling."], "caution": "The crystal's structure or ground state is in some doubt; see the notes after the results.", "values": {"mean_charges_e": {"Sr": 1.35, "Bi": -0.45}, "charges_of_unlike_sites_e": {"Bi1": -0.62, "Bi2": -0.36}, "mean_basin_volumes_Å3": {"Sr": 20.5, "Bi": 36.2}}, "structure": {"cell": {"a": 4.31, "b": 5.348, "c": 11.203}, "sites": [["Sr", "2a", 0, 0, 0], ["Bi", "2c", 0.5, 0.5, 0], ["Bi", "4j", 0.5, 0, 0.2727]], "relaxed_in": "r²SCAN+rVV10", "starting_structure": "a calculated one from the Alexandria database"}, "ground_state": {"method": "r²SCAN+rVV10", "program": "our DFT code", "energy_above_hull_meV_per_atom": 76, "magnetic_order": "none"}, "notes_on_the_results": {"notes": ["The remaining notes are on the crystal's structure and ground state.", "Another structure of this formula, one from the Materials Project in space group Pm-3m, lies 41 meV per atom below the crystal.", "Spin–orbit coupling takes the ground state's density of states at the Fermi level from 0.49 to 0.62 per eV per atom."]}, "run_times": {"this_property": ["Our DFT code, r²SCAN+rVV10 single point with Bader charges (4 atoms, 2,000 k-points): 7 s on 16 vCPUs (AMD EPYC)."]}}